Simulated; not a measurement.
{"formula": "Y3ScRh", "space_group": "C2/m", "property": "Bader charges", "method": {"name": "r²SCAN, with Bader's analysis of the density", "program": "our DFT code", "known_error": "In our tests on over 100 crystals, our DFT code's and VASP's mean charges of an element differed by 0.01 e in the median, and by about 0.3 e at most, in perchlorates, where our DFT code's match a calculation with all the electrons."}, "notes": ["Sites are numbered by element in the order of the structure's list, and are given only where an element's atoms differ by 0.05 e or more.", "A Bader charge is not an oxidation state: in a salt it's usually smaller, and in an alloy it also counts how the atoms share the space.", "Our own script averages the atoms' charges, and gives any maximum of the density on a bond between two like atoms of a non-metal or metalloid to those atoms.", "Electrons between the atoms, as in an electride, count as an atom's unless the density has a maximum there."], "caution": "The crystal's structure or ground state is in some doubt; see the notes after the results.", "values": {"mean_charges_e": {"Y": 0.81, "Sc": 0.65, "Rh": -3.09}, "charges_of_unlike_sites_e": {"Y1": 0.59, "Y2": 0.92}, "mean_basin_volumes_Å3": {"Y": 26.3, "Sc": 23.3, "Rh": 39.4}}, "structure": {"cell": {"a": 11.469, "b": 8.584, "c": 8.005, "beta": 134.08}, "sites": [["Y", "4i", 0.0517, 0, 0.2649], ["Y", "8j", 0.2422, 0.3013, 0.2054], ["Sc", "4i", 0.4513, 0, 0.6501], ["Rh", "4i", 0.2574, 0, 0.1392]], "relaxed_in": "r²SCAN", "starting_structure": "a calculated one from the Alexandria database"}, "ground_state": {"method": "r²SCAN", "program": "our DFT code", "energy_above_hull_meV_per_atom": 73, "magnetic_order": "ferromagnetic", "kind_of_order_is_decided_in_this_method": false}, "notes_on_the_results": {"notes": ["The remaining notes are on the crystal's structure and ground state.", "The magnetic order is undecided, since a rougher run with opposed spins, which are slight within the atomic spheres, ended near or below parallel spins and wasn't followed up. DFT often gives a metal weak moments that the real one lacks, so this one's may not be real."]}, "run_times": {"this_property": ["Our DFT code, r²SCAN single point with Bader charges (10 atoms, 288 k-points, spin-polarised): 52 s on 16 vCPUs (AMD EPYC)."]}}